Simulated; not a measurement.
{"formula": "LiCuPdO4", "space_group": "Imma", "property": "magnetic ground state among collinear orders", "method": {"name": "r²SCAN", "program": "dft", "known_error": "On insulators without a U in our tests, it told rightly whether a magnet has a net moment or is an antiferromagnet in 124 of 135, missed measured ordered moments by 0.4 μB on average, and gave an order to 9 of 22 that really have none. Its competing phases and elements may have used any of our builds. Put on one zero, their energies agreed within 0.13 meV per atom in nine of ten, but about one magnetic run in fifty ended in another state."}, "notes": ["The moments are spins alone, and a site's is that within a sphere whose radius is about 0.4 of its atom's shortest bond.", "A label such as O1 counts that element's sites, in the structure's order."], "caution": "Some of these results are doubtful; see the notes after them.", "values": {"magnetic_order": "antiferromagnetic", "kind_of_order_is_decided_in_this_method": true, "net_moment_μB_per_formula_unit": 0.0, "site_moments_μB": {"Cu": [1.01, -1.01], "O1": [0.33, -0.33], "O2": [0.16, -0.16]}, "list_of_orders": [{"order": "the ground state's order (spins opposed in none of the Cu–Cu pairs at 2.91 Å, all at 5.15 Å and none at 5.98 Å)", "energy_meV_per_magnetic_atom": -20}, {"order": "spins opposed in none of the Cu–Cu pairs at 2.91 Å, half at 5.15 Å and all at 5.98 Å", "energy_meV_per_magnetic_atom": -11.9}, {"order": "parallel spins", "energy_meV_per_magnetic_atom": 0}, {"order": "spins opposed in half of the Cu–Cu pairs at 2.91 Å, half at 5.15 Å and all at 5.98 Å", "energy_meV_per_magnetic_atom": 0.6}, {"order": "spins opposed in all of the Cu–Cu pairs at 2.91 Å, none at 5.15 Å and none at 5.98 Å", "energy_meV_per_magnetic_atom": 30}]}, "structure": {"cell": {"a": 5.823, "b": 5.977, "c": 8.385}, "sites": [["Li", "4e", 0, 0.25, 0.6337], ["Cu", "4c", 0.25, 0.25, 0.25], ["Pd", "4a", 0, 0, 0], ["O", "8h", 0, 0.0255, 0.2377], ["O", "8i", 0.228, 0.25, 0.0126]], "relaxed_in": "r²SCAN", "starting_structure": "a calculated one from the Alexandria database"}, "ground_state": {"method": "r²SCAN", "program": "dft", "energy_above_hull_meV_per_atom": 0}, "notes_on_the_results": {"notes": ["By their coarse meshes of k-points, the list's energies can be several meV off.", "Spins are parallel out to 2.91 Å, and opposed in all of the Cu–Cu pairs at 5.15 Å and in none at 5.82 Å. The spins form alternating (001) layers, 4.2 Å apart.", "This is the lowest state found from nine collinear starts. The list's distances and energies, per Cu, are from rougher runs with fewer k-points, on the structure relaxed from parallel spins. With the full k-points, and relaxed only where that promised a gain, this state lies 20 meV per Cu below parallel spins. Relaxing this order promised next to no gain, so its structure is the one to which the parallel start relaxed. The list leaves out further states, from +2.5 up.", "Without a U, the gap in r²SCAN of a compound with moments on an open d shell can be several times too narrow."]}}